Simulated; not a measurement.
{"material": "amorphous SiO₂/largely crystalline HfO₂ with an oxide layer of 50% Mo and 50% Tm", "family": "dipole layers between amorphous silica and largely crystalline hafnia", "design": {"dopant": "Mo", "codopant": "Tm", "share": 50}, "added_cations_1e14_per_cm2": {"Mo": 3.63, "Tm": 3.63}, "method": "Learned potentials made this structure. NEP89 quenched the two films, and PET-MAD relaxed them, and then, with every mass set to 25 u, melted the middle of the stack at 5000 K, held it at 3200 K for 4.5 ps, cooled it to 1400 K in 9 ps and then to 100 K, and relaxed it. r²SCAN in our DFT code at 500 eV (PAW, Γ point, dipole correction) then relaxed it for up to 12 steps, towards 0.12 eV/Å. Atoms tagged 0 stayed where the potentials put them, and those tagged 2 moved as one body. The undoped stacks' and crystalline oxides' values were calculated beforehand in our DFT code, with the same PAW files. A threshold shift is the vacuum step of a blank, which is the same stack with a layer of HfO₂, less this stack's. The learned potential is poor for open 4f shells, so it melted Lu in place of Tm, and only the DFT relaxation tells the two apart. There Tm is trivalent, with its 4f electrons held in the core, so their levels are left out of the gap.", "check_against_measurements": "This method missed its check: for six elements, differences between mean shifts were 0.32 V off, where 0.25 was allowed and predicting no change gives 0.44. That supports a large change's direction, and not its size. The other quantities are unchecked. No measured shift was compared for Mo. No measured shift was compared for Tm.", "limits": "There is no silicon channel, gate metal or fixed charge, and the layer was put at the interface by hand. The potentials have no explicit long-range electrostatics. PET-MAD's energies favour large dipoles more than r²SCAN's do, so it probably exaggerates differences between layers. The slab's free faces can set its gap. The melt's height is fixed by an assumed volume for each oxide, which the added thickness mostly repeats.", "note": "This is one small glass. Its step scatters from glass to glass by 0.6 to 1.2 V, depending on the layer, so only the mean of many is a prediction. A state's shares are as our DFT code divides it among the atoms, and another division would give other shares.", "caution": "Some of these results are doubtful; see the notes after them.", "zero_of_the_shifts": "The blank only adds HfO₂ to HfO₂, which should shift nothing, yet its vacuum step lies 0.26 ± 0.05 V from that of the stack with no layer, for an unknown cause. So the zero of these shifts is unsure by about that much, and those from the blank were mostly more negative than the measured ones. This layer's mean shift is negative from the blank and positive from the stack with no layer, so the calculation doesn't show which way it moves a threshold.", "threshold_shift_of_all_cells_V": {"mean": -0.023, "standard_error": 0.073, "cells": 126, "mean_from_the_stack_with_no_layer": 0.239}, "r2SCAN": {"vacuum_step_hafnia_less_silica_eV": -1.562, "slab_gap_eV": 2.111, "highest_filled_state_shares": {"Si": 0.03, "O": 0.96, "Hf": 0.0, "Mo": 0.0, "Tm": 0.01}, "lowest_empty_state_shares": {"Si": 0.0, "O": 0.39, "Hf": 0.04, "Mo": 0.57, "Tm": 0.0}, "threshold_shift_V": -0.303, "largest_force_left_eV_per_angstrom": 0.06, "dopants": {"Mo": {"effective_coordination_number": 4.19, "oxygen_bond_angstrom": 1.803, "share_of_its_oxygens_on_Si": 0.22, "share_of_its_oxygens_on_Hf": 0.39}, "Tm": {"effective_coordination_number": 5.71, "oxygen_bond_angstrom": 2.244, "share_of_its_oxygens_on_Si": 0.57, "share_of_its_oxygens_on_Hf": 0.24}}, "Si_O_Si_bridges": 42, "oxygens_on_one_Si": 13, "O_O_bonds": 0}, "structure_from_the_learned_potentials": {"cell_angstrom": [10.5, 10.5, 30.0], "elements": "Si O O O O Si O Si O O O O O O O O Si O O O O Si Si O Si Si Si Si O O O O O O O O O Si O O O Si Si O O O Si O Si Si Si Si O O Si O O O O O O O Si Si O O Si Si O Si O O O O O O O Hf O O O O O O Hf Hf Hf Hf Hf Hf Hf O O Hf Hf Hf Hf Hf Hf Hf Hf Hf Hf O O O O O Hf O O O Hf O O Hf O O O O O O O O O O O O O Hf O O Hf O O O O O Hf O O O O O Mo O O O Mo O O O O Tm O O O Tm O Mo Tm O Mo O O O O Tm O O", "tags": "00000110011001011111111110001000100000011011111001110100100101001111111022111212111212111222212111111221221221112122111222122212221122221112211211111111111111111111111111", "positions_angstrom": [[9.438, 1.567, 7.371], [3.667, 6.087, 7.53], [10.252, 8.343, 5.75], [7.912, 2.169, 7.524], [0.241, 3.894, 8.652], [2.656, 10.429, 13.04], [8.027, 1.317, 10.291], [0.986, 3.529, 7.279], [6.335, 0.138, 7.285], [7.026, 5.893, 11.934], [5.902, 10.154, 10.402], [3.45, 8.221, 9.054], [4.907, 9.695, 5.394], [2.965, 10.13, 14.555], [9.073, 8.654, 8.25], [3.39, 3.167, 14.544], [0.338, 5.118, 12.481], [9.22, 5.045, 12.978], [0.323, 5.153, 10.894], [5.811, 1.283, 14.799], [3.948, 10.124, 12.107], [6.453, 6.998, 10.817], [9.672, 1.386, 10.322], [1.252, 3.986, 13.164], [9.823, 4.79, 9.637], [6.342, 1.71, 7.641], [2.511, 9.424, 8.464], [1.383, 8.343, 5.954], [0.366, 6.477, 19.246], [2.467, 2.821, 7.401], [5.47, 8.047, 7.334], [5.261, 2.635, 6.824], [10.197, 9.057, 14.876], [9.355, 0.16, 6.59], [1.267, 4.969, 6.605], [10.402, 2.577, 6.515], [9.43, 6.233, 8.99], [3.481, 10.419, 5.805], [10.253, 1.352, 8.765], [1.767, 10.045, 9.758], [5.488, 6.578, 9.547], [2.72, 5.62, 6.284], [6.544, 1.466, 13.354], [8.402, 4.18, 10.022], [5.804, 1.95, 9.148], [5.556, 7.974, 11.768], [1.922, 2.704, 13.898], [7.583, 8.795, 6.005], [6.082, 9.27, 6.47], [6.425, 1.172, 10.386], [5.414, 9.565, 11.843], [9.204, 7.702, 9.528], [2.229, 6.995, 5.52], [0.004, 8.112, 10.442], [9.071, 9.065, 6.661], [2.196, 9.582, 5.235], [10.027, 2.563, 11.312], [1.453, 8.596, 7.56], [3.56, 4.339, 5.617], [7.775, 7.789, 10.302], [3.37, 10.364, 7.446], [1.489, 9.437, 12.361], [4.518, 7.212, 8.343], [3.714, 2.834, 6.304], [0.888, 6.576, 12.98], [2.22, 1.496, 12.845], [0.765, 1.66, 16.573], [8.049, 6.291, 13.225], [4.617, 5.521, 13.824], [0.758, 9.465, 10.903], [6.044, 1.932, 11.785], [3.457, 1.497, 5.374], [0.247, 9.775, 22.738], [3.752, 2.002, 22.947], [5.692, 4.601, 16.166], [7.158, 8.468, 19.307], [3.772, 8.724, 19.164], [7.25, 0.529, 24.327], [9.689, 1.769, 17.086], [7.246, 9.775, 22.74], [0.181, 3.62, 19.141], [6.389, 3.359, 13.618], [2.015, 3.409, 21.098], [5.498, 6.936, 24.758], [7.302, 4.646, 20.551], [3.75, 0.528, 24.326], [9.194, 2.242, 19.123], [7.271, 9.9, 20.691], [7.122, 6.324, 16.706], [1.998, 8.366, 23.223], [8.999, 3.12, 23.243], [8.997, 4.494, 24.712], [2.0, 1.679, 24.762], [8.922, 7.393, 19.26], [5.499, 8.366, 23.222], [0.142, 10.094, 20.591], [2.057, 2.182, 19.411], [5.354, 2.284, 19.261], [5.398, 7.443, 19.272], [3.762, 4.81, 20.683], [3.84, 10.142, 20.597], [7.248, 5.786, 24.337], [3.748, 5.786, 24.337], [8.922, 5.923, 20.761], [8.998, 6.935, 24.758], [5.497, 9.74, 24.69], [5.694, 0.69, 20.523], [1.996, 4.494, 24.711], [5.5, 3.118, 23.243], [7.542, 0.289, 17.927], [10.334, 6.285, 15.528], [0.362, 1.07, 19.263], [0.248, 5.785, 24.336], [5.558, 5.896, 20.597], [3.747, 4.526, 22.758], [0.25, 0.529, 24.326], [7.778, 10.171, 15.471], [7.437, 5.808, 18.691], [2.019, 5.921, 20.929], [0.248, 4.527, 22.756], [5.498, 4.494, 24.711], [7.249, 4.528, 22.756], [2.056, 0.559, 20.91], [0.249, 2.004, 22.947], [9.002, 9.738, 24.691], [1.997, 6.935, 24.756], [8.79, 0.713, 20.519], [3.749, 7.25, 22.941], [0.248, 7.249, 22.939], [8.999, 8.365, 23.223], [5.58, 7.285, 17.274], [7.29, 3.104, 19.159], [2.001, 3.118, 23.243], [9.0, 1.678, 24.765], [7.248, 7.249, 22.94], [7.251, 2.004, 22.948], [7.406, 6.111, 14.68], [9.021, 3.404, 21.08], [0.207, 4.855, 20.687], [5.502, 1.678, 24.765], [2.0, 9.741, 24.691], [2.157, 7.69, 15.275], [9.01, 8.641, 21.126], [3.744, 9.774, 22.738], [6.361, 0.499, 16.507], [3.539, 6.259, 19.066], [1.881, 2.414, 17.424], [5.499, 3.407, 21.085], [5.026, 4.102, 14.609], [10.008, 10.486, 11.124], [3.783, 3.547, 19.15], [5.044, 9.894, 16.756], [8.166, 1.506, 13.266], [8.127, 3.366, 11.889], [10.063, 9.082, 18.917], [1.043, 0.035, 16.675], [8.587, 7.645, 17.185], [2.864, 9.427, 16.478], [5.722, 2.008, 17.258], [0.577, 7.463, 14.583], [9.417, 9.78, 16.967], [1.764, 7.982, 17.828], [2.065, 7.317, 19.408], [3.719, 0.997, 19.046], [1.785, 8.532, 20.824], [8.7, 7.743, 13.062], [6.46, 10.192, 12.948], [8.62, 9.833, 13.525], [0.898, 2.178, 15.025], [5.431, 8.678, 21.122]]}, "structure_after_r2SCAN": {"cell_angstrom": [10.5, 10.5, 30.0], "elements": "Si O O O O Si O Si O O O O O O O O Si O O O O Si Si O Si Si Si Si O O O O O O O O O Si O O O Si Si O O O Si O Si Si Si Si O O Si O O O O O O O Si Si O O Si Si O Si O O O O O O O Hf O O O O O O Hf Hf Hf Hf Hf Hf Hf O O Hf Hf Hf Hf Hf Hf Hf Hf Hf Hf O O O O O Hf O O O Hf O O Hf O O O O O O O O O O O O O Hf O O Hf O O O O O Hf O O O O O Mo O O O Mo O O O O Tm O O O Tm O Mo Tm O Mo O O O O Tm O O", "tags": "00000110011001011111111110001000100000011011111001110100100101001111111022111212111212111222212111111221221221112122111222122212221122221112211211111111111111111111111111", "positions_angstrom": [[9.438, 1.567, 7.371], [3.667, 6.087, 7.53], [10.252, 8.343, 5.75], [7.912, 2.169, 7.524], [0.241, 3.894, 8.652], [2.628, 10.392, 13.053], [8.001, 1.142, 10.23], [0.986, 3.529, 7.279], [6.335, 0.138, 7.285], [7.014, 5.82, 11.858], [5.793, 10.089, 10.353], [3.45, 8.221, 9.054], [4.907, 9.695, 5.394], [2.853, 10.205, 14.599], [9.073, 8.654, 8.25], [3.266, 3.064, 14.489], [0.289, 5.098, 12.455], [9.179, 5.027, 12.958], [0.268, 5.135, 10.874], [5.681, 1.18, 14.67], [3.942, 10.026, 12.184], [6.447, 6.959, 10.779], [9.634, 1.35, 10.309], [1.216, 3.956, 13.089], [9.787, 4.775, 9.609], [6.342, 1.71, 7.641], [2.511, 9.424, 8.464], [1.383, 8.343, 5.954], [-0.066, 6.353, 19.014], [2.467, 2.821, 7.401], [5.47, 8.047, 7.334], [5.261, 2.635, 6.824], [10.132, 8.995, 14.814], [9.355, 0.16, 6.59], [1.267, 4.969, 6.605], [10.402, 2.577, 6.515], [9.43, 6.233, 8.99], [3.481, 10.419, 5.805], [10.253, 1.352, 8.765], [1.77, 10.038, 9.765], [5.485, 6.549, 9.518], [2.72, 5.62, 6.284], [6.492, 1.423, 13.279], [8.364, 4.148, 9.96], [5.792, 1.925, 9.14], [5.552, 7.907, 11.755], [1.828, 2.624, 13.774], [7.583, 8.795, 6.005], [6.082, 9.27, 6.47], [6.396, 1.078, 10.339], [5.39, 9.494, 11.819], [9.196, 7.698, 9.522], [2.229, 6.995, 5.52], [-0.017, 8.114, 10.446], [9.071, 9.065, 6.661], [2.196, 9.582, 5.235], [9.923, 2.544, 11.294], [1.453, 8.596, 7.56], [3.56, 4.339, 5.617], [7.76, 7.78, 10.285], [3.37, 10.364, 7.446], [1.478, 9.38, 12.371], [4.518, 7.212, 8.343], [3.714, 2.834, 6.304], [0.844, 6.547, 12.962], [2.195, 1.441, 12.718], [0.495, 1.646, 16.356], [7.993, 6.257, 13.168], [4.479, 5.432, 13.695], [0.764, 9.447, 10.907], [6.01, 1.868, 11.714], [3.457, 1.497, 5.374], [-0.206, 9.705, 22.516], [3.299, 1.931, 22.724], [5.508, 4.514, 16.067], [6.737, 8.409, 19.094], [3.383, 8.744, 18.814], [6.797, 0.458, 24.105], [9.406, 1.718, 16.788], [6.793, 9.704, 22.518], [-0.294, 3.513, 18.924], [6.276, 3.286, 13.551], [1.557, 3.337, 20.88], [5.045, 6.865, 24.536], [6.897, 4.563, 20.327], [3.297, 0.457, 24.103], [8.721, 2.102, 18.831], [6.836, 9.849, 20.472], [6.85, 6.272, 16.551], [1.546, 8.296, 23.0], [8.546, 3.049, 23.02], [8.544, 4.423, 24.49], [1.547, 1.608, 24.54], [8.517, 7.325, 19.104], [5.046, 8.295, 23.0], [-0.29, 10.062, 20.409], [1.59, 2.138, 19.186], [4.901, 2.229, 19.033], [4.953, 7.416, 19.024], [3.336, 4.767, 20.462], [3.386, 10.07, 20.351], [6.795, 5.715, 24.115], [3.295, 5.716, 24.114], [8.506, 5.858, 20.608], [8.545, 6.864, 24.536], [5.044, 9.67, 24.467], [5.247, 0.616, 20.261], [1.544, 4.423, 24.489], [5.047, 3.047, 23.021], [7.432, 0.37, 17.834], [10.354, 6.268, 15.546], [-0.088, 0.974, 19.01], [-0.205, 5.714, 24.113], [5.149, 5.825, 20.3], [3.294, 4.455, 22.535], [-0.204, 0.458, 24.104], [7.665, 10.122, 15.36], [7.178, 5.692, 18.48], [1.571, 5.841, 20.712], [-0.205, 4.456, 22.534], [5.045, 4.423, 24.489], [6.796, 4.457, 22.534], [1.615, 0.507, 20.684], [-0.204, 1.933, 22.725], [8.548, 9.668, 24.468], [1.544, 6.864, 24.534], [8.376, 0.642, 20.352], [3.296, 7.179, 22.719], [-0.205, 7.178, 22.717], [8.546, 8.294, 23.001], [5.235, 7.153, 17.075], [6.843, 3.024, 18.953], [1.548, 3.047, 23.02], [8.547, 1.607, 24.542], [6.795, 7.178, 22.718], [6.798, 1.933, 22.726], [7.286, 6.006, 14.574], [8.572, 3.318, 20.864], [-0.237, 4.746, 20.463], [5.049, 1.608, 24.543], [1.547, 9.67, 24.469], [2.171, 7.703, 15.218], [8.552, 8.58, 20.921], [3.291, 9.704, 22.516], [6.23, 0.422, 16.364], [3.09, 6.25, 18.87], [1.504, 2.511, 17.227], [5.05, 3.343, 20.868], [4.877, 4.021, 14.498], [10.031, 10.485, 11.148], [3.34, 3.499, 18.946], [5.008, 9.735, 16.638], [8.109, 1.506, 13.231], [8.04, 3.382, 11.853], [9.771, 8.949, 18.804], [0.856, 0.05, 16.592], [8.267, 7.629, 17.035], [2.714, 9.434, 16.532], [5.415, 1.869, 17.088], [0.579, 7.433, 14.571], [9.279, 9.727, 16.851], [1.313, 7.935, 17.608], [1.578, 7.245, 19.184], [3.255, 0.929, 18.783], [1.454, 8.474, 20.605], [8.611, 7.713, 13.014], [6.488, 10.151, 12.845], [8.637, 9.835, 13.414], [0.711, 2.056, 14.788], [4.957, 8.614, 20.886]]}, "notes_on_the_results": {"known_limit": "Where our DFT code holds a lanthanide's 4f shell in the core, it uses pslibrary's PAW files with an added f projector. That projector was set by agreement with VASP, so a repeat in VASP isn't wholly independent. "}, "run_times": ["melt and quench of 2 cells with the learned potential PET-MAD, 64 runs (170 atoms): 2,460 to 6,256 s each on 4 vCPUs (AMD EPYC, Intel Xeon).", "r²SCAN relaxation in our DFT code, 127 runs (170 atoms): 142 to 1,276 s each on 16 vCPUs (AMD EPYC, Intel Xeon).", "HSE06 single point in our DFT code, 4 runs (170 atoms): 620 to 1,234 s each on 16 vCPUs (AMD EPYC, Intel Xeon)."]}